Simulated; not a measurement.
{"material": "Ir on InAs(001)", "family": "semiconductors under one contact", "design": {"semiconductor": "InAs", "face": "(001)", "contact": "Ir"}, "name": "Ir on InAs(001)", "semiconductor": "InAs", "semiconductor_face": "(001)", "contact": "Ir", "contact_structure": "fcc", "contact_space_group": "Fm-3m", "spin": "none, so any magnetic order is left out", "terminating_element": null, "segregated_element": null, "method": "Periodic cells of alternating semiconductor and contact, each with two interfaces and its own orientation of the contact, which takes the strain. The learned potential PET-MAD chose each cell's endings and arrangement. Our DFT code then relaxed all but the semiconductor's middle in r²SCAN (PAW, 480 eV). A barrier joins r²SCAN's Fermi level to the bulk's HSE06 band edges through the electrostatic potential in that middle, with spin–orbit coupling in the valence edge. It and the interface energy are means of the cell's two interfaces. The interface energy is against the bulk semiconductor and the strained contact, whose strain energy is the learned potential's, at the chemical potentials given, which are in the middle of any range that is left free, and against the pure element for any added atoms. That with no reservoir has each cell at the potentials that favour it least, of those that the two crystals allow. A relaxation has settled once its forces are under 0.12 eV/Å and the next step promises under 0.03 eV, or once they are under 0.35 eV/Å and two steps have gained under 0.03 eV.", "check_against_measurements": {"summary": "The calculated electron barriers were compared with 84 published values, for cleanly laid metals and a few silicides on 16 semiconductors, and their difference between two semiconductors under one contact was 0.42 eV off (root mean square), or 0.38 eV without two partly finished cases. Diamond, SiC, GaN and ZnO were then set aside, as their barriers had been 0.6 to 1.2 eV off in separate checks of changing the contact, and on the other eleven it was 0.30 eV off, against 0.58 eV for predicting none, with barriers that were 0.16 eV too low on average, and nearly 0.4 eV on ZnS, ZnTe and CdTe. The difference between two contacts on one III–V crystal was worse than predicting none, and so was that between two nitrides or other such compounds on Si or Ge. On Ge, counting a later comparison, six of the seven contacts that were calculated under 0.35 eV measure 0.49 to 0.60. The ordered alloys, InAs, GaSb, AlSb, AlP, BP, BAs, BeTe, CdSe, the polar faces of CdS, compound contacts on any of these but Si and Ge, hole barriers, interface energies and the effect of changing the face are unchecked.", "properties": {"electron barrier": {"bar": "missed, with an error in a change of 0.42 eV, against a bar of 0.40 and 1.50 for predicting no change, once two partly finished cases are counted", "least_change_taken_as_resolved": "0.45 eV"}}, "failed": {"a barrier's change between two contacts on one III–V crystal": "an error in a change of 0.22 eV, against a bar of 0.40 and 0.17 for predicting no change", "a barrier's change between two nitrides or other such compounds on Si or Ge": "an error in a change of 0.36 eV, against a bar of 0.40 and 0.26 for predicting no change"}}, "notes": ["with one cell, the barrier is that of the arrangement found, and another search could give a different one", "arsenic's chemical potential is against its layers as r²SCAN relaxed them, which lie much further apart than in grey arsenic", "every interface is clean and at 0 K; the search lets the outer 3 to 4 Å of each crystal mix, which for a reactive metal can take up most or all of the contact, as that may be only 11 Å thick", "the search is short and can miss the lowest arrangement, and the barriers have no image lowering or band bending", "the k-mesh is shifted to leave out the zone's centre, so states at a band's very edge aren't sampled; a negative barrier means that the Fermi level lies in the band, and its size is rough", "VASP supplied the band edges' small steps from the k-mesh to the true extrema, and the spin–orbit shift"], "caution": "Some of these results are doubtful; see the notes after them.", "electron_barrier_eV": -0.14, "hole_barrier_eV": 0.39, "hse06_band_gap_eV": 0.25, "interface_energy_J_per_m2": null, "interface_energy_with_no_reservoir_J_per_m2": null, "values_are": "means over the cells", "cells_without_a_result": 0, "barrier_standard_error_eV": 0.15, "barrier_standard_error_is": "from the difference between a cell's two interfaces", "chemical_potentials_against_the_elements_eV": {"In": -0.39, "As": -0.39, "Ir": 0.0}, "cells": [{"contact_face": "(100)", "contact_strains_percent": [0.5, 0.5], "area_angstrom2": 37.3, "formula": "As15In15Ir34", "electron_barrier_eV": -0.14, "hole_barrier_eV": 0.39, "interface_energy_J_per_m2": null, "rough_electron_barriers_at_the_semiconductors_upper_and_lower_faces_from_the_field_in_its_middle_eV": [0.01, -0.3], "k_mesh": [4, 4, 1], "largest_force_eV_per_angstrom": 0.068, "relaxation_settled": true, "thickest_mixed_layer_angstrom": 0.0, "contact_atoms": 34, "contact_atoms_over_3.6_angstrom_from_the_semiconductors": 18, "structure_from_the_learned_potential": {"lattice_angstrom": [[4.319, 4.319, 0.0], [-4.319, 4.319, 0.0], [-0.735, -3.02, 34.937]], "species": ["Ir", "Ir", "Ir", "Ir", "Ir", "Ir", "Ir", "Ir", "Ir", "In", "As", "In", "In", "As", "As", "In", "In", "As", "As", "In", "In", "As", "As", "In", "In", "As", "As", "In", "In", "As", "As", "In", "In", "As", "As", "In", "In", "As", "As", "Ir", "Ir", "Ir", "Ir", "Ir", "Ir", "Ir", "Ir", "Ir", "Ir", "Ir", "Ir", "Ir", "Ir", "Ir", "Ir", "Ir", "Ir", "Ir", "Ir", "Ir", "Ir", "Ir", "Ir", "Ir"], "cartesian_positions_angstrom": [[-1.316, 4.75, -12.84], [1.334, 3.88, -12.836], [-2.151, 2.155, -12.842], [-0.42, 7.317, -12.826], [0.438, 1.314, -12.821], [0.453, 5.574, -10.971], [-0.435, 3.061, -10.97], [3.067, 4.757, -10.932], [-3.047, 3.879, -10.93], [-2.149, 6.477, -10.506], [-2.152, 2.156, -9.357], [0.005, 4.313, -8.527], [-4.308, 4.312, -8.503], [0.048, 2.157, -6.89], [-0.046, 6.47, -6.89], [-2.16, 2.16, -5.344], [2.16, 2.16, -5.344], [-2.16, 4.319, -3.818], [2.16, 4.319, -3.818], [4.319, 4.319, -2.29], [0.0, 4.319, -2.29], [0.0, 2.16, -0.764], [0.0, 6.478, -0.764], [-2.16, 2.16, 0.764], [2.16, 2.16, 0.764], [-2.16, 4.319, 2.29], [2.16, 4.319, 2.29], [4.319, 4.319, 3.818], [0.0, 4.319, 3.818], [0.0, 2.16, 5.344], [0.0, 6.478, 5.344], [2.123, 6.371, 6.897], [-2.142, 6.52, 6.841], [-2.029, 4.337, 8.359], [2.384, 4.262, 8.468], [0.161, 4.034, 9.9], [-3.386, 5.158, 10.432], [-0.558, 6.905, 10.882], [2.338, 6.051, 10.92], [-0.218, 2.617, 12.332], [0.558, 5.174, 12.443], [-2.904, 3.458, 12.534], [3.157, 4.318, 12.555], [-2.017, 6.033, 12.624], [-1.156, 4.287, 14.399], [2.298, 6.05, 14.428], [1.43, 3.453, 14.42], [0.528, 0.871, 14.436], [-0.269, 6.894, 14.458], [-2.02, 6.029, 16.324], [-2.896, 3.465, 16.357], [0.578, 5.171, 16.335], [-0.303, 2.592, 16.325], [3.156, 4.31, 16.356], [0.577, 0.864, 18.275], [-0.298, 6.923, 18.28], [-1.147, 4.309, 18.266], [2.281, 6.041, 18.27], [1.431, 3.445, 18.245], [3.16, 4.322, 20.19], [-2.017, 6.043, 20.182], [-2.886, 3.455, 20.234], [0.564, 5.181, 20.185], [-0.295, 2.586, 20.18]]}, "structure_relaxed_in_r2scan": {"lattice_angstrom": [[4.319, 4.319, 0.0], [-4.319, 4.319, 0.0], [-0.745, -3.016, 34.907]], "species": ["Ir", "Ir", "Ir", "Ir", "Ir", "Ir", "Ir", "Ir", "Ir", "In", "As", "In", "In", "As", "As", "In", "In", "As", "As", "In", "In", "As", "As", "In", "In", "As", "As", "In", "In", "As", "As", "In", "In", "As", "As", "In", "In", "As", "As", "Ir", "Ir", "Ir", "Ir", "Ir", "Ir", "Ir", "Ir", "Ir", "Ir", "Ir", "Ir", "Ir", "Ir", "Ir", "Ir", "Ir", "Ir", "Ir", "Ir", "Ir", "Ir", "Ir", "Ir", "Ir"], "cartesian_positions_angstrom": [[-1.302, 4.747, -12.856], [1.32, 3.878, -12.851], [-2.152, 2.152, -12.831], [-0.413, 7.326, -12.844], [0.435, 1.301, -12.847], [0.449, 5.582, -10.975], [-0.433, 3.038, -10.978], [3.053, 4.744, -10.938], [-3.03, 3.879, -10.936], [-2.152, 6.474, -10.516], [-2.153, 2.144, -9.363], [-0.005, 4.319, -8.547], [-4.312, 4.315, -8.528], [0.034, 2.164, -6.902], [-0.034, 6.472, -6.9], [-2.16, 2.16, -5.344], [2.16, 2.16, -5.344], [-2.16, 4.319, -3.818], [2.16, 4.319, -3.818], [4.319, 4.319, -2.29], [0.0, 4.319, -2.29], [0.0, 2.16, -0.764], [0.0, 6.478, -0.764], [-2.16, 2.16, 0.764], [2.16, 2.16, 0.764], [-2.16, 4.319, 2.29], [2.16, 4.319, 2.29], [4.319, 4.319, 3.818], [0.0, 4.319, 3.818], [0.0, 2.16, 5.344], [0.0, 6.478, 5.344], [2.117, 6.372, 6.912], [-2.133, 6.521, 6.852], [-1.978, 4.335, 8.375], [2.422, 4.261, 8.468], [0.209, 4.008, 9.937], [-3.391, 5.142, 10.427], [-0.579, 6.89, 10.885], [2.322, 6.099, 10.908], [-0.251, 2.617, 12.381], [0.545, 5.204, 12.461], [-2.908, 3.467, 12.542], [3.141, 4.324, 12.531], [-2.036, 6.039, 12.62], [-1.158, 4.309, 14.403], [2.296, 6.052, 14.424], [1.409, 3.467, 14.413], [0.539, 0.868, 14.427], [-0.292, 6.918, 14.437], [-2.032, 6.038, 16.312], [-2.9, 3.466, 16.337], [0.567, 5.174, 16.319], [-0.313, 2.6, 16.317], [3.138, 4.318, 16.327], [0.566, 0.872, 18.248], [-0.306, 6.922, 18.249], [-1.159, 4.316, 18.24], [2.271, 6.05, 18.25], [1.424, 3.449, 18.227], [3.156, 4.317, 20.159], [-2.036, 6.044, 20.15], [-2.894, 3.457, 20.187], [0.56, 5.188, 20.156], [-0.307, 2.601, 20.146]]}}], "notes_on_the_results": {"why_null": "Values of interface_energy_J_per_m2 and interface_energy_with_no_reservoir_J_per_m2 that aren't known to be sound are left out.", "notes": ["at electron barriers under 0.11 eV the Fermi level is inside r²SCAN's own conduction band, whose electrons may hold the barrier up"]}, "run_times": ["structure search with the learned potential PET-MAD (64 atoms): 410 s on 16 vCPUs (AMD EPYC).", "r²SCAN relaxation in our DFT code (64 atoms): 165 s on 16 vCPUs (Intel Xeon).", "r²SCAN single point in our DFT code (64 atoms): 293 s on 16 vCPUs (Intel Xeon)."]}